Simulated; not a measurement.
{"formula": "(NH3)2·H2O", "space_group": "P2_1/c", "property": "electric field gradients and quadrupole couplings", "method": {"name": "r²SCAN+rVV10", "program": "dft", "known_error": "In our tests on 74 crystals, 83 quadrupole couplings of various elements lay typically 10% from the measured ones, and within 25% four times in five, though small ones can be far off."}, "notes": ["The gradients are for atoms at rest. Vzz is the tensor's principal value of largest size. A coupling is the size of eQVzz/h, for the isotope's tabulated quadrupole moment Q (Stone, IAEA, INDC(NDS)-0833, 2021). A site's number counts its element's sites in the structure's order.", "Our tests had no ²H, and no ¹⁴N in a molecule. Where water or a CH₃, NH₃ or NH₄ group turns, a measured coupling is an average, and can be far smaller.", "The remaining notes are on the crystal's structure and ground state.", "In a crystal of molecules, the gap in r²SCAN+rVV10 was typically 35 to 45% narrower than by G₀W₀ in our tests."], "caution": "Some of these results are doubtful; see the notes after them.", "values": {"sites": {"N1": {"Vzz_1e21_V_per_m2": -6.61, "asymmetry": 0.03, "Vzz_axis": "at 67° to the line to its nearest atom, an H", "isotope": "14N", "quadrupole_coupling_size_MHz": 3.27, "highest_NQR_line_MHz": 2.48}, "N2": {"Vzz_1e21_V_per_m2": -7.31, "asymmetry": 0.05, "Vzz_axis": "at 67° to the line to its nearest atom, an H", "isotope": "14N", "quadrupole_coupling_size_MHz": 3.61, "highest_NQR_line_MHz": 2.75}, "H1": {"Vzz_1e21_V_per_m2": 3.38, "asymmetry": 0.11, "isotope": "2H", "quadrupole_coupling_size_MHz": 0.234, "highest_NQR_line_MHz": 0.182}, "H2": {"Vzz_1e21_V_per_m2": 3.64, "asymmetry": 0.11, "isotope": "2H", "quadrupole_coupling_size_MHz": 0.251, "highest_NQR_line_MHz": 0.195}, "H3": {"Vzz_1e21_V_per_m2": 3.26, "asymmetry": 0.11, "isotope": "2H", "quadrupole_coupling_size_MHz": 0.225, "highest_NQR_line_MHz": 0.175}, "H4": {"Vzz_1e21_V_per_m2": 2.61, "asymmetry": 0.12, "isotope": "2H", "quadrupole_coupling_size_MHz": 0.18, "highest_NQR_line_MHz": 0.141}, "H5": {"Vzz_1e21_V_per_m2": 2.69, "asymmetry": 0.11, "isotope": "2H", "quadrupole_coupling_size_MHz": 0.186, "highest_NQR_line_MHz": 0.145}, "H6": {"Vzz_1e21_V_per_m2": 3.35, "asymmetry": 0.11, "isotope": "2H", "quadrupole_coupling_size_MHz": 0.231, "highest_NQR_line_MHz": 0.18}, "H7": {"Vzz_1e21_V_per_m2": 3.53, "asymmetry": 0.11, "isotope": "2H", "quadrupole_coupling_size_MHz": 0.244, "highest_NQR_line_MHz": 0.19}, "H8": {"Vzz_1e21_V_per_m2": 3.64, "asymmetry": 0.1, "isotope": "2H", "quadrupole_coupling_size_MHz": 0.251, "highest_NQR_line_MHz": 0.195}, "O": {"Vzz_1e21_V_per_m2": -10.7, "asymmetry": 0.96, "isotope": "17O", "quadrupole_coupling_size_MHz": 6.61, "highest_NQR_line_MHz": 1.76}}}, "structure": {"cell": {"a": 5.19, "b": 8.003, "c": 7.941, "beta": 90.05}, "sites": [["N", "4e", 0.2286, 0.0958, 0.3693], ["N", "4e", 0.2631, 0.6659, 0.4836], ["H", "4e", 0.0722, 0.0312, 0.3267], ["H", "4e", 0.089, 0.7041, 0.5275], ["H", "4e", 0.2347, 0.0827, 0.4972], ["H", "4e", 0.2508, 0.1992, 0.7957], ["H", "4e", 0.2623, 0.0017, 0.8406], ["H", "4e", 0.389, 0.0377, 0.3237], ["H", "4e", 0.3758, 0.6428, 0.5859], ["H", "4e", 0.343, 0.7662, 0.4249], ["O", "4e", 0.2798, 0.0851, 0.7477]], "relaxed_in": "r²SCAN+rVV10", "starting_structure": "a calculated one from the Materials Cloud three-dimensional crystals database, as copied in the data set Massive Atomic Diversity"}, "ground_state": {"method": "r²SCAN+rVV10", "program": "dft", "energy_above_hull_meV_per_atom": 0, "magnetic_order": "none"}, "notes_on_the_results": {"notes": ["By Löwdin's projections, N1's p orbital along the axis of Vzz holds 1.73 electrons, and the two across it 1.34 each on average; N2's p orbital along the axis of Vzz holds 1.73 electrons, and the two across it 1.32 each on average. These counts move charge from anions to cations, so they compare only between sites with like neighbours, and to about 0.03 electron. In our tests such counts followed large changes of a gradient, but not always those of about 10%.", "Where the asymmetry is near 1, Vzz's sign and axis say little.", "The remaining notes are on the crystal's structure and ground state.", "The crystal's relaxation moved far from the starting structure."]}, "run_times": {"this_property": ["r²SCAN+rVV10 single point with electric field gradients (44 atoms, 126 k-points): 11 s on 16 vCPUs (AMD EPYC).", "r²SCAN+rVV10 single point (44 atoms, 126 k-points): 14 s on 16 vCPUs (AMD EPYC).", "Together these used 6.7 vCPU-minutes."]}}